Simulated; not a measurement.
{"formula": "Ba2ZnIn3Al4", "space_group": "P-4m2", "property": "plasma frequency and Fermi velocity", "method": {"name": "r²SCAN", "program": "The DFT code and BoltzTraP2 26.3.1", "known_error": "In our tests on 28 metals, its plasma frequencies missed the measured ones by 13% in the median and were mostly too high, most of all in the magnets Fe and FeSn, at 1.7 and 2.6 times the measured."}, "notes": ["BoltzTraP2 interpolated the bands from 3696 irreducible k-points. The sums over the Fermi surface are at 300 K, without spin–orbit coupling. The plasma frequency is Drude's, unscreened. All electrons are taken to have one mean free path λ, which isn't calculated. Correlations that make electrons heavier are left out."], "values": {"plasma_frequency_eV": 3.67, "rms_fermi_velocity_1e5_m_per_s": 7.07, "resistivity_times_mean_free_path_1e-16_ohm_m2": 28.3, "lowest_plasma_frequency_eV": 1.91, "highest_plasma_frequency_eV": 4.28, "resistivity_times_mean_free_path_along_best_axis_1e-16_ohm_m2": 21.7, "resistivity_times_mean_free_path_along_worst_axis_1e-16_ohm_m2": 71.8}, "structure": {"cell": {"a": 4.691, "c": 11.629}, "sites": [["Ba", "2g", 0, 0.5, 0.2437], ["Zn", "1a", 0, 0, 0], ["In", "1b", 0.5, 0.5, 0], ["In", "2g", 0, 0.5, 0.6367], ["Al", "1c", 0.5, 0.5, 0.5], ["Al", "1d", 0, 0, 0.5], ["Al", "2g", 0, 0.5, 0.8755]], "relaxed_in": "r²SCAN", "starting_structure": "a calculated one from the Alexandria database"}, "ground_state": {"method": "r²SCAN", "program": "dft", "energy_above_hull_meV_per_atom": 38, "magnetic_order": "none"}, "notes_on_the_results": {"notes": ["The plasma frequency is 4.28 eV in the ab plane and 1.91 along c, with a root mean square of 3.67. On their own k-mesh, these sums have 0.26 states per eV and atom at the Fermi level.", "The resistivity times λ is 21.7 × 10⁻¹⁶ Ω m² in the ab plane and 71.8 along c, with a harmonic mean of 28.3."]}, "run_times": {"this_property": ["r²SCAN single point with band energies (10 atoms, 196 k-points, bands at 40 k-points): 22 s on 4 vCPUs (AMD EPYC).", "r²SCAN single point with band energies, 11 runs (10 atoms, 196 k-points): from 13 s (bands at 92 k-points) to 54 s (bands at 1,848 k-points) on 16 vCPUs (AMD EPYC), summing to 5.0 min.", "BoltzTraP2, band interpolation and Boltzmann transport, 5 runs (10 atoms): from 2 s (5 bands, 40 irreducible k-points) to 12 s (5 bands, 1,350 irreducible k-points) on 4 vCPUs (AMD EPYC), summing to 24 s.", "BoltzTraP2, band interpolation and Boltzmann transport (10 atoms, 5 bands, 3,696 irreducible k-points): 70 s on 32 vCPUs (AMD EPYC).", "Together these used 2.0 vCPU-hours."]}}